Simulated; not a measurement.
{"property": "XPS core-level shifts at a defect", "host": "monoclinic ZrO₂", "formula": "ZrO2", "space_group": "P2_1/c", "defect": "Ca on a site of Zr next to Si on a site of Zr", "symbol": "Ca_Zr–Si_Zr(-2)", "charge": -2, "series": ["Core-level shifts of Si in monoclinic ZrO₂", "Core-level shifts of Ca in monoclinic ZrO₂", "Core-level shifts of the host's atoms around a guest on a site of Zr next to Si on a site of Zr in monoclinic ZrO₂"], "method": "Every value is calculated by DFT, and not measured, in the plane-wave PAW program VASP 6.6.1. The cell has 144 sites, on a lattice from r²SCAN in our DFT code, with one mean-value k-point, a cutoff of 410 eV and the PAW files Ca_sv, O, Si_GW and Zr_sv. The start is the lowest state of this charge in an earlier search of many sites, shapes and spins, in r²SCAN and HSE06. Its relaxation is in the meta-GGA r²SCAN, as a closed shell. That state's bonds, charges and core levels are used to choose at most three atoms, within 5.5 Å of the defect. On that structure, r²SCAN, the screened hybrid HSE06 and the GGA PBEsol give each one's binding energy as the difference of two total energies (ΔSCF), without and with a whole core hole. Its electron leaves the cell, the valence electrons relax, and the atoms and the other core electrons are held. The hole has no spin, and there is no spin–orbit coupling. Such an energy holds a constant of the PAW file, so only its shift is given, from a reference in the same supercell. Our own code aligns each cell with the perfect one by its far atoms' core levels, and takes out the potential of a charged defect's images, as Kumagai and Oba's point charges (Phys. Rev. B 89, 195205) in the crystal's calculated static permittivity. Bader charges are from critic2, with the smooth valence density summed in the whole density's basins, so they can differ from all-electron ones. The warm-ups start from neutral atoms' density, which in a charged cell draws a harmless warning from VASP's mixer (BRMIX).", "definitions": "A positive shift is to a higher binding energy. It's that between two peaks of one sample, with one Fermi level, in the limit of few defects. A defect that moves the Fermi level also moves all the peaks together, which isn't counted. A charged defect's own potential is counted, with no screening by free carriers or by a nearby defect of the other sign. The initial-state part is from the Kohn–Sham core level in the ground state, and the screening part is the rest, which is negative where the electrons screen the hole better than at the reference. The final state is the one that an SCF with a closed shell reached, and there are no satellites, widths or intensities. Few atoms lie beside a dilute defect, so a shift doesn't show that its peak could be seen. A small v is a vacancy.", "lab_check": "This method missed its lab check, whose mark was a mean miss of 25%. On 36 shifts of a host's atom with one or two known bonds changed, r²SCAN's mean miss was 0.63 eV, or 56% of the measured shifts' mean size (59% in HSE06 and 52% in PBEsol). Of the 34 that were measured at 0.3 eV or more, it gave 33 the right sign and 1 almost no shift, but it gave the smaller shift of Si–H in silicon the wrong sign. All are lines of O, C, Si, Ge or As, so no metal's line was checked, and none was measured at a lone defect in a bulk crystal. They are of the same bond at a surface, at an interface or in a film, where its strain, screening and charge differ. Our shift was too large in 13 of the 14 where our defect was charged (mostly O–H), and too small in 15 of the 22 where it was neutral. On 6 shifts between two forms of a guest, mostly in heavily doped or implanted samples, r²SCAN's mean miss was 2.55 eV (89%), with every sign right. Most of that miss is from two shifts in SiO₂ between forms of opposite charge, which it made about 2.5 times too large.", "known_error": "In our tests in r²SCAN, a cell about twice as large moved 35 shifts at 16 charged defects by a mean 0.02 eV (1.5% of their mean size) and at most 0.08, and 12 shifts at 6 neutral ones by a mean 0.04 eV (6%) and at most 0.15, at a deep defect in silicon. A cutoff of 600 eV with harder PAW files for the light elements moved 20 shifts by a mean 0.01 eV (0.7%). Like atoms' core levels in the perfect cells differ by up to 0.04 eV, and mostly by under 0.01, so a shift of under 0.1 eV means little. Searching 61 defects again, with three times the random moves, found a lower state at 7 of their 183 stable charges (4%).", "notes": ["In our tests on a few gas molecules, the frozen core of this PAW file for Si made Si 2p shifts about 10% larger than all-electron ΔSCF's in PySCF with bonds to F or Cl, and about 20% with bonds to O."], "lines": [{"line": "Si 2p", "atom": "Si1", "which": "the defect's own Si", "neighbours_in_r²SCAN": "4 O at 1.62 to 1.70 Å", "Bader_charge_in_r²SCAN_e": 3.16, "against": "the line of Si_Zr(0) in the same crystal", "shift_eV": {"r²SCAN": -0.66, "HSE06": -0.72, "PBEsol": -0.62}, "agreement_between_methods": "The three methods agree on the sign. They span 0.10 eV, or 15% of their mean size.", "parts_in_r²SCAN_eV": {"initial_state": -0.7, "screening": 0.04}, "alignment_and_images_included_in_r²SCAN_eV": -0.37, "reference_sites_in_r²SCAN": [{"neighbours": "4 O at 1.64 to 1.71 Å", "Bader_charge_e": 3.15}]}, {"line": "Ca 2p", "atom": "Ca2", "which": "the defect's own Ca", "neighbours_in_r²SCAN": "7 O at 2.20 to 2.43 Å", "Bader_charge_in_r²SCAN_e": 1.58, "against": "the line of Ca_Zr(-2) in the same crystal", "shift_eV": {"r²SCAN": 0.49, "HSE06": 0.51, "PBEsol": 0.45}, "agreement_between_methods": "The three methods agree on the sign. They span 0.06 eV, or 12% of their mean size.", "parts_in_r²SCAN_eV": {"initial_state": 0.48, "screening": 0.01}, "alignment_and_images_included_in_r²SCAN_eV": -0.05, "reference_sites_in_r²SCAN": [{"neighbours": "7 O at 2.21 to 2.41 Å", "Bader_charge_e": 1.56}]}, {"line": "O 1s", "atom": "O3", "which": "the O whose bonds the defect changes most, or one of several such, which is on or near a site of its own, 1.6 Å from the nearest part of the defect", "neighbours_in_r²SCAN": "1 Si at 1.62 Å, 1 Zr at 2.02 Å and 1 Ca at 2.32 Å", "Bader_charge_in_r²SCAN_e": -1.49, "against": "the line of O on the same kind of site in the perfect crystal", "shift_eV": {"r²SCAN": 0.31, "HSE06": 0.27, "PBEsol": 0.26}, "shift_from_the_mean_line_of_all_its_sites_eV": {"r²SCAN": 0.08, "HSE06": 0.02, "PBEsol": 0.04}, "agreement_between_methods": "The three methods agree on the sign. They span 0.05 eV, or 18% of their mean size.", "parts_in_r²SCAN_eV": {"initial_state": -0.33, "screening": 0.64}, "alignment_and_images_included_in_r²SCAN_eV": -0.44, "reference_sites_in_r²SCAN": [{"share": 0.5, "neighbours": "4 Zr at 2.15 to 2.27 Å", "Bader_charge_e": -1.36, "shift_from_the_mean_eV": 0.22}, {"is_this_atom's": true, "share": 0.5, "neighbours": "3 Zr at 2.05 to 2.16 Å", "Bader_charge_e": -1.3, "shift_from_the_mean_eV": -0.22}]}], "structure_in_r²SCAN": {"shape": "One Si lies 0.56 Å from a 7-fold site of Zr, with 4 O at 1.62 to 1.70 Å. One Ca lies on a 7-fold site of Zr, with 7 O at 2.20 to 2.43 Å. Those two atoms are 3.02 Å apart.", "largest_force_eV_per_Å": 0.03, "triplet_above_the_closed_shell_at_this_structure_and_k_point_eV": 4.23, "nearest_and_most_shifted_atoms": {"columns": "atom, x, y and z (Å from the defect's middle), Bader charge (e), and initial-state shift (eV; Ca 2p, O 1s, Si 2p and Zr 3d) from its own site in the perfect crystal, or for one of the defect's own atoms from its reference", "rows": ["Si1 0.937 0.137 1.175 +3.16 -0.70", "Ca2 -0.937 -0.137 -1.175 +1.58 +0.48", "O3 -0.306 -0.875 0.929 -1.49 -0.33", "O4 0.316 1.502 1.901 -1.50 +0.08", "O5 1.084 0.774 -0.364 -1.49 -0.24", "O6 2.000 -0.790 2.130 -1.52 -0.08", "O7 0.256 -1.816 -1.945 -1.30 -0.94", "O8 -1.771 1.383 -2.631 -1.35 -0.65", "O9 -2.160 1.427 0.123 -1.35 -0.48", "O10 -2.674 -1.403 -0.076 -1.35 -0.72", "O11 -2.206 -1.319 -2.873 -1.36 -0.68", "O12 2.757 -1.479 -0.299 -1.30 -0.75", "O13 2.786 1.527 2.881 -1.31 -0.80", "O14 3.448 1.517 -0.073 -1.30 -1.09", "O15 1.063 1.563 -3.271 -1.32 -0.16", "O16 -0.730 -1.751 3.441 -1.30 -0.28", "Zr17 1.916 -2.844 -1.618 +2.63 -0.75"]}, "references": {"Ca_Zr(-2)": "One Ca lies on a 7-fold site of Zr, with 7 O at 2.21 to 2.41 Å.", "Si_Zr(0)": "One Si lies 0.75 Å from a 7-fold site of Zr, with 4 O at 1.64 to 1.71 Å."}, "primitive_cell_Å": ["5.1534 0.0000 -0.0098", "0.0000 5.2249 0.0000", "-0.8617 0.0000 5.2606"], "supercell_matrix": [[-1, -2, -1], [1, -2, 1], [-2, 1, 1]], "nearest_image_Å": 12.5}, "run_times": ["r²SCAN relaxation in VASP, with core levels and a triplet's single point, 3 runs (144 atoms): 763 to 1,896 s each on 16 vCPUs (Intel Xeon).", "r²SCAN relaxation of the perfect cell in VASP, with core levels and Bader charges (144 atoms): 405 s on 16 vCPUs (AMD EPYC).", "r²SCAN single point in VASP, and its Bader charges in critic2, 4 runs (144 atoms): 215 to 431 s each on 16 vCPUs (AMD EPYC).", "r²SCAN single points without a core hole and with each, in VASP, from a semilocal warm-up, 4 runs (144 atoms): 296 to 1,124 s each on 16 vCPUs (AMD EPYC).", "HSE06 single point without a core hole, in VASP, from a semilocal warm-up, 4 runs (144 atoms): 888 to 1,351 s each on 16 vCPUs (AMD EPYC, Intel Xeon).", "HSE06 single point with a core hole, in VASP, from a semilocal warm-up, 7 runs (144 atoms): 1,108 to 1,347 s each on 16 vCPUs (AMD EPYC, Intel Xeon).", "PBEsol single points without a core hole and with each, in VASP, from a semilocal warm-up, 4 runs (144 atoms): 230 to 523 s each on 16 vCPUs (AMD EPYC, Intel Xeon).", "PBEsol single point without a core hole, in VASP, from a semilocal warm-up (144 atoms): 140 s on 16 vCPUs (AMD EPYC)."]}